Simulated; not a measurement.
{"formula": "Tb2Fe12P7", "space_group": "Pm", "property": "Bader charges", "method": {"name": "r²SCAN, with Bader's analysis of the density", "program": "our DFT code", "known_error": "In our tests on ten compounds of lanthanides with 4f in the core, our DFT code's charge on the lanthanide was 0.03 to 0.08 e higher than VASP's, and no other element's differed by more."}, "notes": ["Sites are numbered by element in the order of the structure's list, and are given only where an element's atoms differ by 0.05 e or more.", "A Bader charge is not an oxidation state: in a salt it's usually smaller, and in an alloy it also counts how the atoms share the space.", "Our own script averages the atoms' charges, and gives any maximum of the density on a bond between two like atoms of a non-metal or metalloid to those atoms.", "Electrons between the atoms, as in an electride, count as an atom's unless the density has a maximum there.", "The remaining notes are on the crystal's structure and ground state.", "Tb is calculated as trivalent, with its 4f electrons held in the core, so their moment and levels are left out. Its PAW file is pslibrary's, regenerated with an added f projector that was set by agreement with VASP.", "r²SCAN puts the magnetic metals Cr, Fe and Co too low in energy beside many of their compounds, so one that has been made can seem unstable, most of all where that element is among its competing phases.", "r²SCAN can give a metal moments that are too large, or that the real one lacks, and can choose the wrong order."], "caution": "The crystal's structure or ground state is in some doubt; see the notes after the results.", "structure": {"cell": {"a": 9.248, "b": 3.603, "c": 9.291, "beta": 119.26}, "sites": [["Tb", "1a", 0, 0, 0], ["Tb", "1b", 0.3326, 0.5, 0.6724], ["Fe", "1a", 0.0874, 0, 0.3835], ["Fe", "1a", 0.2942, 0, 0.91], ["Fe", "1a", 0.3883, 0, 0.2149], ["Fe", "1a", 0.6184, 0, 0.7126], ["Fe", "1a", 0.7792, 0, 0.1772], ["Fe", "1a", 0.8207, 0, 0.61], ["Fe", "1b", 0.049, 0.5, 0.7662], ["Fe", "1b", 0.2308, 0.5, 0.2863], ["Fe", "1b", 0.5521, 0.5, 0.1333], ["Fe", "1b", 0.5766, 0.5, 0.4693], ["Fe", "1b", 0.7071, 0.5, 0.9438], ["Fe", "1b", 0.8978, 0.5, 0.4339], ["P", "1a", 0.0829, 0, 0.6362], ["P", "1a", 0.3742, 0, 0.4575], ["P", "1a", 0.5459, 0, 0.9306], ["P", "1a", 0.6691, 0, 0.3394], ["P", "1b", 0.2534, 0.5, 0.0346], ["P", "1b", 0.7939, 0.5, 0.7505], ["P", "1b", 0.9409, 0.5, 0.2023]], "relaxed_in": "r²SCAN", "starting_structure": "a calculated one from the Materials Project"}, "values": {"mean_charges_e": {"Tb": 1.55, "Fe": 0.39, "P": -1.11}, "charges_of_unlike_sites_e": {"Fe1": 0.36, "Fe2": 0.24, "Fe3": 0.36, "Fe4": 0.37, "Fe5": 0.22, "Fe6": 0.31, "Fe7": 0.27, "Fe8": 0.31, "Fe9": 0.66, "Fe10": 0.65, "Fe11": 0.28, "Fe12": 0.63, "P1": -1.12, "P2": -1.2, "P3": -1.06, "P4": -0.95, "P5": -1.13, "P6": -1.16, "P7": -1.14}, "mean_basin_volumes_Å3": {"Tb": 14.8, "Fe": 10.8, "P": 15.9}}, "ground_state": {"method": "r²SCAN", "program": "our DFT code", "energy_above_hull_meV_per_atom": 35, "magnetic_order_without_4f_moments": "ferrimagnetic", "kind_of_order_is_decided_in_this_method": false}, "notes_on_the_results": {"notes": ["The remaining notes are on the crystal's structure and ground state.", "The crystal's relaxation began in space group P-6 with 21 atoms in the primitive cell, and didn't keep that symmetry.", "The magnetic order is undecided, since the lowest states are too close to rank with confidence.", "A non-collinear magnetic order, of which none was calculated, is likely to be lower."]}, "run_times": {"this_property": ["Our DFT code, r²SCAN single point with Bader charges (21 atoms, 504 k-points, spin-polarised): 7.4 min on 16 vCPUs (AMD EPYC)."]}}